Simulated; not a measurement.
{"fragment": "Mo", "formula": "Mo", "covered_by": "Si*, 16 in the cell, or 14.3 a nm²", "face": "Mo(110)", "about": "Part of a network of reactions for the thermal atomic layer deposition of Mo on itself. The slab was cut from the crystal at rev-vdW-DF2's lattice (a = 3.149 Å), and is 6.7 Å thick, with its lowest 50% of atoms held. In rev-vdW-DF2's tests of this slab with Cl, CO and an adatom, a finer k-mesh than the energies' moved an energy of adsorption by up to 0.03 eV (1.5%), a wider cell (where the site was the same) by 0.02 eV (0.8%), and more held layers by 0.02 eV (0.9%), where the percentages are of those energies' mean size. ", "method": "Plane-wave PAW DFT in our DFT code. rev-vdW-DF2 made the structures and vibrations, from starts that learned potentials proposed, and r²SCAN+rVV10, optB88-vdW and RPBE are single points on those structures. optB88-vdW is close kin to rev-vdW-DF2, so their agreement shows little. RPBE has no dispersion, so it binds large fragments too weakly, to the slab and to each other. A star marks what is adsorbed. Energies are electronic, with no zero-point energy unless they say so. PET-MAD ran with D3 dispersion. The slab is Mo64, with its lowest 32 atoms held, in a cell of 1.12 nm² by 22.5 Å, with a dipole correction. Its k-mesh is 2×2 shifted for structures and 3×3 for energies, which are extrapolated from a Gaussian smearing of 0.2 eV. Each energy had a search for lower electronic states. rev-vdW-DF2's also tested for a magnet, and the other methods have spin only where it found one. In a bond or a structure the slab's atoms are marked (s) and the layer's (l), and z is from the slab's highest atom under the layer alone. Atoms count as bonded within 1.22 times the sum of their covalent radii plus 0.1 Å, and hollows of different stacking aren't told apart. Wavenumbers are with the slab held still, so by the reduced mass the stretch of a bond to one of its atoms is too low, by up to about half where that atom is much the lighter. The layer is held still too, so the stretch of a heavy atom's bond to one of its light atoms can be several times too low. The layer serves as the surface. Its atoms stay near their places in the lowest arrangement found in which all touch the slab, and none of the slab's moves by over about 1.8 Å. Each energy is taken against that layer alone. Whatever the equation names is added to the whole layer. Whether such a layer would form, or last at a process's temperature, isn't tested here.", "the_layer_alone_in_rev-vdW-DF2": {"copies_by_their_bonds": {"Si to 3 Mo": 9, "Si to 4 Mo": 5, "Si to 2 Mo": 2}, "contacts_of_bonding_length_between_copies": {"Si–Si": 26}}, "known_errors": ["Against 9 binding energies of H, O and small molecules on Ru, Rh and Ir, derived from measurements, the mean absolute error was 0.33 eV (29% of the mean size) in rev-vdW-DF2, 0.49 (43%) in r²SCAN+rVV10, 0.33 (29%) in optB88-vdW and 0.29 (25%) in RPBE. In rev-vdW-DF2, all of them were too strong. RPBE's error is mostly that of NH₃ and two alkanes, which it binds too weakly or not at all. In rev-vdW-DF2, 7 differences between them of over 0.2 eV (0.61 on average) were 25% off, and 100% had the right sign. So rev-vdW-DF2 missed our pass mark (0.2 eV and 25%, with differences under 50% off and 85% right in sign). Trends between faces are barely tested. No measured case had a halogen, a precursor or a large ligand, or was on Mo or a compound.", "That check is of clean faces. Among spectators only two values were checked, water's binding among O on Ru and CO's barrier to burning among O on Rh (with 0.44 of a layer, against the measured 0.5), and the mean absolute error was 0.18 eV (20% of the mean size) in rev-vdW-DF2, 0.33 (37%) in r²SCAN+rVV10, 0.18 (21%) in optB88-vdW and 0.27 (30%) in RPBE. These are too few for a pass.", "A lower arrangement may exist. A fragment that is no step's reactant has seldom had such a start.", "Of 161 random states and tops on covered faces, a search twice as long from another seed found one lower by over 0.1 eV for 29 (18%), by 1.12 eV at most, and only a higher one for 25. It found one for 1 of the 2 that had none.", "In 14 random cases with no spin in the narrower cells, VASP's r²SCAN+rVV10 gave the saddles' heights over their two ends within 0.008 eV of this program's on average (1.0% of their mean size), and 0.04 eV at worst."], "search": "The learned potential PET-MAD relaxed 32 starts. Another learned potential relaxed the lowest again, with more starts. DFT relaxed 3 of the proposed structures.", "reaction": "Mo(solid) → Mo*", "its_energy_eV": {"covered": {"rev-vdW-DF2": 0.07, "r²SCAN+rVV10": 0.04, "optB88-vdW": 0.09, "RPBE": 0.01, "range": "0.08 eV, of values near zero (0.05 eV without RPBE)", "signs": "too near zero to tell"}, "clean": {"rev-vdW-DF2": 1.12, "r²SCAN+rVV10": 1.18, "optB88-vdW": 1.03, "RPBE": 0.99}}, "rise_from_the_clean_face_eV": {"rev-vdW-DF2": -1.05, "r²SCAN+rVV10": -1.14, "optB88-vdW": -0.94, "RPBE": -0.99, "range": "0.20 eV, 19% of their mean size (0.20 eV without RPBE)", "signs": "agree"}, "in_rev-vdW-DF2": {"bonded": "Mo to 3 Mo and 5 Si", "bonded_on_the_clean_face": "Mo to 4 Mo", "bonds_to_the_slab_Å": {"Mo1–Si(l)": [2.45, 2.45, 2.53, 2.54, 2.54], "Mo1–Mo(s)": [2.52, 3.06, 3.15]}, "bader_charge_e": 0.16, "work_function_eV": {"the_layer_alone": 4.97, "with_it": 4.84}, "wavenumbers_cm-1": "169 200 236", "structure_Å": "Mo1 0.00 0.00 2.32; Mo(s) -1.93 -0.37 -0.03; Mo(s) -0.14 2.15 0.02; Mo(s) 0.83 -0.43 -0.02; Si(l) 0.68 -2.41 1.92; Si(l) -1.83 -1.74 2.26; Si(l) 1.19 2.24 2.26; Si(l) -1.93 1.50 2.22; Si(l) 2.43 -0.30 2.21"}, "doubts": ["Some of these results are doubtful; see the notes after them."], "notes_on_the_results": {"doubts": ["Mo* moves distant atoms of the slab or the layer by up to 0.42 Å, so its energy may include a change of the face itself."]}, "run_times": ["a search for a fragment's layers with the learned potential PET-MAD (89 atoms): 1,412 s on 16 vCPUs (AMD EPYC).", "anneals by molecular dynamics, and relaxations with a learned potential, and not DFT (80 atoms): 109 s on one shared H100.", "relaxations with a learned potential, and not DFT, 2 runs (80 to 81 atoms): 2 to 5 s each on one shared H100.", "rev-vdW-DF2 relaxation of a slab in our DFT code, 8 runs (80 to 81 atoms): 53 to 229 s each on 16 vCPUs (AMD EPYC, Intel Xeon).", "rev-vdW-DF2 single point on a slab in our DFT code, with a search for lower electronic states, 4 runs (80 to 81 atoms): 25 to 677 s each on 16 vCPUs (AMD EPYC).", "a search for a fragment's poses with the learned potential PET-MAD (81 atoms): 93 s on 16 vCPUs (AMD EPYC).", "r²SCAN+rVV10 single point on a slab in our DFT code, with a search for lower electronic states, 2 runs (80 to 81 atoms): 119 to 503 s each on 16 vCPUs (AMD EPYC, Intel Xeon).", "optB88-vdW single point on a slab in our DFT code, with a search for lower electronic states, 2 runs (80 to 81 atoms): 53 to 54 s each on 16 vCPUs (AMD EPYC).", "RPBE single point on a slab in our DFT code, with a search for lower electronic states, 2 runs (80 to 81 atoms): 42 to 43 s each on 16 vCPUs (AMD EPYC).", "rev-vdW-DF2 force constants of an adsorbate by finite differences in our DFT code (81 atoms): 179 s on 16 vCPUs (Intel Xeon)."]}